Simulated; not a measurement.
{"formula": "Y3Ga5", "space_group": "Pnma", "property": "surface energy and work function", "of": {"face": "(1 0 0)", "termination": "Ga, with Y at 0.85 Å beneath it as cut"}, "method": {"name": "r²SCAN on a slab", "program": "dft", "known_error": "In our r²SCAN tests, work functions were 0.2 eV too low on average and up to 0.7 (37 faces of 16 crystals), and five elements' mean surface energies within 21% of measurement; compounds' are untested."}, "notes": ["The surface stress is rough: in our test on one face of a metal, it went from 0.8 to 1.9 N/m with the mesh and the thickness.", "The cut parts a slightly buckled plane of atoms, and a face that ends in the whole plane can have very different values.", "The cut breaks 23.7 Y–Ga (3.17 to 3.24 Å), 13.6 Ga–Ga (2.62 to 2.88 Å) and 3.4 Y–Y (3.68 Å) bonds per nm², for the two new faces together.", "The slab is bare and stoichiometric. A learned potential (PET-OMat) chose its cut and starting positions, from which r²SCAN relaxed it. A reconstruction may have been missed, and no other thickness was tried."], "caution": "The crystal's structure or ground state is in some doubt; see the notes after the results.", "values": {"surface_energy_J_per_m2": 1.23, "work_function_eV": 3.96, "tensile_surface_stress_averaged_over_directions_N_per_m": 1.1, "outer_atoms_move_out_from_slab_middle_A": {"Ga": -0.53}}, "structure": {"cell": {"a": 11.437, "b": 9.62, "c": 6.13}, "sites": [["Y", "4c", 0.0785, 0.25, 0.149], ["Y", "8d", 0.1489, 0.5115, 0.6118], ["Ga", "4c", 0.0043, 0.25, 0.6286], ["Ga", "4c", 0.2539, 0.25, 0.819], ["Ga", "4c", 0.3031, 0.25, 0.4058], ["Ga", "8d", 0.0892, 0.5553, 0.1284]], "relaxed_in": "r²SCAN", "starting_structure": "a calculated one from the Materials Cloud three-dimensional crystals database, as copied in the data set Massive Atomic Diversity", "slab": {"atoms": 32, "thickness_A": 11.4, "surface_cell": {"a": 6.13, "b": 9.62, "gamma": 90.0}}}, "ground_state": {"method": "r²SCAN", "program": "dft", "energy_above_hull_meV_per_atom": 30, "magnetic_order": "none"}, "notes_on_the_results": {"notes": ["Another cut of this face gives 1.22 J/m².", "The remaining notes are on the crystal's structure and ground state.", "Learned potentials relaxed some other structures of this formula and put them higher, and DFT didn't calculate them, so one may still be lower."]}, "run_times": {"this_property": ["The learned potential PET-OMat, first guess at the structure, which DFT may not use (32 atoms): 11 s on 4 vCPUs (AMD EPYC).", "The learned potential PET-OMat, screening and relaxations of candidate slabs, 5 runs: from 38 s (at most 112 atoms, 1 face) to 4.9 min (at most 112 atoms, 12 faces) on 16 vCPUs, summing to 11 min.", "r²SCAN relaxation in a fixed cell, 5 runs (cell with vacuum): from 55 s (32 atoms, 24 k-points, 5 steps) to 5.4 min (64 atoms, 24 k-points, 7 steps) on 16 vCPUs (Intel Xeon), summing to 14 min.", "r²SCAN single point, 8 runs: from 25 s (32 atoms, 54 k-points, cell with vacuum) to 4.4 min (64 atoms, 45 k-points, cell with vacuum) on 16 vCPUs, summing to 12 min.", "Together these used 9.7 vCPU-hours.", "These runs were for 5 cuts of its faces together."]}}